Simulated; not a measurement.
{"formula": "MgTi2Ni3", "space_group": "P4/mmm", "property": "plasma frequency and Fermi velocity", "method": {"name": "r²SCAN", "program": "The DFT code and BoltzTraP2 26.3.1", "known_error": "In our tests on 28 metals, its plasma frequencies missed the measured ones by 13% in the median and were mostly too high, most of all in the magnets Fe and FeSn, at 1.7 and 2.6 times the measured."}, "notes": ["BoltzTraP2 interpolated the bands from 798 irreducible k-points. The sums over the Fermi surface are at 300 K, without spin–orbit coupling. The plasma frequency is Drude's, unscreened. All electrons are taken to have one mean free path λ, which isn't calculated. Correlations that make electrons heavier are left out.", "These are the figures of the magnetic order that is given, and can change much with that order."], "caution": "The crystal's structure or ground state is in some doubt; see the notes after the results.", "values": {"plasma_frequency_eV": 3.97, "rms_fermi_velocity_1e5_m_per_s": 3.08, "resistivity_times_mean_free_path_1e-16_ohm_m2": 11.1, "lowest_plasma_frequency_eV": 3.95, "highest_plasma_frequency_eV": 3.98, "resistivity_times_mean_free_path_along_best_axis_1e-16_ohm_m2": 10.9, "resistivity_times_mean_free_path_along_worst_axis_1e-16_ohm_m2": 11.6}, "structure": {"cell": {"a": 3.011, "c": 9.154}, "sites": [["Mg", "1a", 0, 0, 0], ["Ti", "2g", 0, 0, 0.3354], ["Ni", "1d", 0.5, 0.5, 0.5], ["Ni", "2h", 0.5, 0.5, 0.1985]], "relaxed_in": "r²SCAN", "starting_structure": "a calculated one from the Alexandria database"}, "ground_state": {"method": "r²SCAN", "program": "dft", "energy_above_hull_meV_per_atom": 37, "magnetic_order": "antiferromagnetic"}, "notes_on_the_results": {"notes": ["The plasma frequency is 3.98 eV in the ab plane and 3.95 along c, with a root mean square of 3.97. On their own k-mesh, these sums have 0.88 states per eV and atom at the Fermi level.", "The resistivity times λ is 10.9 × 10⁻¹⁶ Ω m² in the ab plane and 11.6 along c, with a harmonic mean of 11.1.", "The remaining notes are on the crystal's structure and ground state.", "Only some starts reach its moments, and DFT often gives such a metal moments that the real one lacks, so this one's may not be real."]}, "run_times": {"this_property": ["r²SCAN single point with band energies, 8 runs (12 atoms, 512 k-points, spin-polarised): from 13 s (bands at 56 k-points) to 46 s (bands at 320 k-points) on 16 vCPUs (AMD EPYC), summing to 4.2 min.", "BoltzTraP2, band interpolation and Boltzmann transport, 4 runs (12 atoms, 16 bands): from 4 s (56 irreducible k-points) to 8 s (798 irreducible k-points) on 4 vCPUs (AMD EPYC), summing to 21 s.", "Together these used 69 vCPU-minutes."]}}